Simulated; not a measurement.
{"formula": "Ho2CdGe2", "space_group": "P4/mbm", "property": "optical response and colour of a metal", "method": {"name": "r²SCAN", "program": "our DFT code", "known_error": "In our tests on 21 metals, its reflectance near 633 nm missed the measured one by 4 percentage points in the median, but by 19 to 28 in copper, TiN and AuAl₂, and in an earlier test by 38 in VN."}, "notes": ["The spectrum is that of independent particles, without local fields or spin–orbit coupling. The free electrons' damping isn't calculated, but taken as 0.1 eV. The transitions between bands are smeared by 0.1 eV, and their lifetimes, which would smooth peaks and dips, are left out.", "A reflectance is a flat surface's at normal incidence, and the colour is that of its mirror reflection in daylight. They and ε are means over polarisations. The film is free-standing and has that mean ε, and the sunlight is AM1.5G. The sphere is far smaller than the wavelength, and a value for a range is a mean over photon energy. The dip is the lowest clear local minimum from 390 to 750 nm, and its place is only rough.", "The 4f electrons of Ho are held in the core, so every transition from or to them is missing.", "The lowest plasmon is taken as the first energy at which ε₁ rises through zero with an ε₂ under 2, or under 5 if that zero is sharp. The strongest peak of energy loss can lie far higher. Over 8 eV ε₁ often grazes zero, so the plasmon can be many eV wide, and another zero could have counted. Its energy hasn't been tested against measurement.", "The remaining notes are on the crystal's structure and ground state.", "Ho is calculated as trivalent, with its 4f electrons held in the core, so their moment and levels are left out. Its PAW file is pslibrary's, regenerated with an added f projector that was set by agreement with VASP."], "structure": {"cell": {"a": 7.248, "c": 4.156}, "sites": [["Ho", "4g", 0.1784, 0.6784, 0], ["Cd", "2b", 0, 0, 0.5], ["Ge", "4h", 0.3785, 0.8785, 0.5]], "relaxed_in": "r²SCAN", "starting_structure": "a calculated one from the Open Quantum Materials Database"}, "values": {"unscreened_plasma_energy_of_free_electrons_eV": 3.04, "least_unscreened_plasma_energy_over_polarisations_eV": 2.8, "polarisation_of_plasmon_and_onset": "along c", "lowest_plasmon_eV": 14.92, "interband_onset_eV": null, "reflectance_percent": {"450 nm": 50, "550 nm": 50, "633 nm": 47, "650 nm": 46}, "permittivity_at_633_nm": {"ε1": 12, "ε2": 18}, "dip_in_reflectance": {"wavelength_nm": 690, "reflectance_percent": 44}, "interband_ε2": {"0.5 eV": 24, "0.75 eV": 20, "1 eV": 19, "1.25 eV": 19, "1.5 eV": 20, "2 eV": 19, "3 eV": 21, "5 eV": 8.3}, "colour_CIELAB": {"L*": 76, "a*": -2, "b*": -1, "C*": 2}, "sunlight_absorbed_by_an_opaque_piece_percent": 51, "daylight_through_a_10_nm_film_percent": 22, "width_of_hyperbolic_range_eV": 0.0, "absorption_of_a_small_sphere_in_water_um2_per_um3": {"400 to 700 nm": 11, "700 to 1350 nm": 5.0}, "mean_interband_ε2_from_800_to_2500_nm": 20}, "ground_state": {"method": "r²SCAN", "program": "our DFT code", "energy_above_hull_meV_per_atom": 0, "magnetic_order_without_4f_moments": "none"}, "notes_on_the_results": {"notes": ["The free electrons' plasma energy is 3.04 eV (2.8 across c and 3.5 along c). The plasmon is given for light polarised along c, where the crystal conducts best. That polarisation's ε₁ first rises through zero at 0.91 eV, but with an ε₂ of 10 that is too damped to count as a plasmon. The lowest zero that is sharp, or has little loss, is the plasmon at 14.92 eV.", "Up to 8 eV, the mean ε₂ of the transitions between bands has a local peak of 21 at 2.3 eV. For light polarised along c, the ε₂ of the transitions between bands is already over 1 at 0.3 eV, the lowest energy that is looked at, so no onset is given. A clear window, in which it stays under 1 just above the plasmon, is looked for only where the plasmon lies under 5 eV.", "At 633 nm, depending on the polarisation, it reflects 48% across c and 46% along c, a contrast of 2 points.", "The absorption of a small sphere of it in water has no strong, clear peak between 0.5 and 5 eV, but rises to 63 μm² per μm³ by 5 eV. The sphere's plasmon needs ε₁ near −3.5 and a small ε₂.", "From 3.10 eV to 4.68 eV, ε₁ is negative for one polarisation and positive for another, and that is the widest of several such stretches. But to count as hyperbolic it has to be larger in size than ε₂ in both, and no such range is 0.05 eV wide. Within that stretch it comes nearest at 3.89 eV, where ε is −5.7 + 15i across c and 4.0 + 11i along c."]}, "run_times": {"this_property": ["Our DFT code, r²SCAN single point with independent-particle optics (10 atoms, 252 k-points, 82 empty bands): 31 min on 4 vCPUs (AMD EPYC)."]}}